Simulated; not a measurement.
{"formula": "Na2IrO3", "space_group": "C2/m", "property": "magnetic moments under pressure", "method": {"name": "r²SCAN, from cells of slightly less and more volume with the shape and atoms relaxed, at 0 K", "program": "The DFT code (and the DFT code for the ground state's spin–orbit coupling)", "known_error": "In our tests of r²SCAN on three strongly magnetic metals, the net moment's fall with pressure was within 12% of the measured one in two of them, but three times too small in YFe₂, and in 29 crystals whose d ln m/d ln V was 1 or more, another meta-GGA found no magnetic order in half, and typically differed by a factor of two in the rest."}, "notes": ["The remaining notes are on the crystal's structure and ground state.", "The ground state's two gaps alone don't show whether spin–orbit coupling has inverted the bands.", "Without a U, r²SCAN can turn an insulating oxide or halide with moments into a metal.", "The magnetic orders were compared without spin–orbit coupling, which is strong on Ir, and can change which is lowest.", "r²SCAN can give a metal moments that are too large, or that the real one lacks, and can choose the wrong order."], "caution": "Some of these results are doubtful; see the notes after them.", "structure": {"cell": {"a": 5.471, "b": 9.458, "c": 5.545, "beta": 109.6}, "sites": [["Na", "2a", 0, 0, 0], ["Na", "2d", 0, 0.5, 0.5], ["Na", "4g", 0, 0.3404, 0], ["Ir", "4h", 0, 0.167, 0.5], ["O", "4i", 0.2025, 0, 0.707], ["O", "8j", 0.2456, 0.1848, 0.2948]], "relaxed_in": "r²SCAN", "starting_structure": "a calculated one from the Materials Project"}, "values": {"log_moment_slope_with_log_volume": null, "hydrostatic_bulk_modulus_GPa": 105}, "measured": ["The measured bulk modulus is 89.9 GPa, by high-pressure x-ray diffraction, on a single crystal (Hermann et al., arXiv:1711.00713, 2017).", "A bulk modulus that is fitted to volumes under pressure depends on how fast the fit lets it rise with pressure, and can be off by several per cent. At room temperature it also tends to lie below its value at 0 K.", "Measured: bulk modulus 100.6 GPa (single crystal, Murnaghan refit).", "Measured: bulk modulus 89.9 GPa (single crystal, high-pressure single-crystal X-ray diffraction)."], "ground_state": {"method": "r²SCAN", "program": "The DFT code, and the DFT code for spin–orbit coupling, in r²SCAN's locally collinear form", "energy_above_hull_meV_per_atom": 8, "magnetic_order": "antiferromagnetic", "kind_of_order_is_decided_in_this_method": false}, "notes_on_the_results": {"notes": ["With 2% less and more volume (steps of 0.02 in ln V), and the shape and atoms relaxed, in the same magnetic order, the pressure changes by +2.19 and −2.01 GPa, which is a bulk modulus of 105 GPa. Each 1% of volume changes a by 0.23%, b by 0.25% and c by 0.50%, and the angles too.", "Spin–orbit coupling may invert the bands, and these values, which leave it out, could then be far off.", "The remaining notes are on the crystal's structure and ground state.", "The magnetic order is undecided, since the lowest states are too close to rank with confidence.", "The run with the coupling has a gap of 0.18 eV, and the ground state has none without it, where one under 0.05 eV counts as none. The spins' common axis was held where it started, and another may be lower in energy.", "With spin–orbit coupling, Ir's spin density can point many ways within each atom, and r²SCAN has no unique form for that. The run with it takes the locally collinear form, which follows the spin's direction at each point. The gap and Ir's spin can depend strongly on that choice, and on the code. The projected form, which is the DFT code's default and takes only the spin along one axis, tends to give narrower gaps, and the multicollinear form wider ones. None is known to be the most accurate."]}, "run_times": {"this_property": ["r²SCAN relaxation in a fixed cell, 7 runs (24 atoms, 384 k-points, spin-polarised): from 37 s (2 steps) to 5.1 min (4 steps) on 16 vCPUs (AMD EPYC), summing to 12 min."]}}